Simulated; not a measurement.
{"formula": "Dy6Mn23", "space_group": "Fm-3m", "property": "orbital make-up of the electronic states", "method": {"name": "r²SCAN, with Löwdin's projections of the states", "program": "our DFT code", "known_error": "In our tests on 61 crystals, our DFT code and VASP agreed within 0.05 eV on a centre and 1 point on a share nine times in ten, but another choice of orbitals often changes a share by 10 to 60% of itself, and typically moves a centre by 0.1 eV, or by 0.3 for an early metal's d and 0.7 for a metal's p."}, "notes": ["Our DFT code projects the states on free atoms' orbitals, made orthogonal by Löwdin's method, and our own script averages over energy, so counts and shares are approximate.", "A shell's centre is the mean energy of the middle 80% of its filled states, over all its element's atoms, and its marks are the means around their 10% and 90% points. Its count includes its share of the bonds, so a formally empty shell has one too.", "Energies are from the Fermi level, and states are counted down to −12 eV, or −17 for Dy 5d. A shell may have gaps between its marks, so its centre is a mean and needn't be a level. Weight in a distant band can pull a mark far out, and the centre too.", "Densities of states are of both spins, and are converged to about 5%, except beside narrow peaks and in dips. Those at the Fermi level are averaged over about 0.1 eV, so beside a steep edge they take in its tail.", "The rest of the states lies in shells that aren't named, such as most elements' outer s, or in no orbital, as between the atoms. Most metals' empty p shells aren't projected on, so their neighbours' counts and shares take in part of that weight.", "The d shell of Dy is wide enough to take in part of the neighbours' states, so its weight in the filled states and at the Fermi level can be too high.", "The remaining notes are on the crystal's structure and ground state.", "Dy is calculated as trivalent, with its 4f electrons held in the core, so their moment and levels are left out. Its PAW file is pslibrary's, regenerated with an added f projector that was set by agreement with VASP.", "r²SCAN can give a metal moments that are too large, or that the real one lacks, and can choose the wrong order.", "r²SCAN's large moments on Mn made several metals' volumes over 5% too large in our tests."], "values": {"filled_shells": {"Dy 5d": {"electrons_per_atom": 2.4, "centre_eV": -1.98, "lower_mark_eV": -4.4, "upper_mark_eV": -0.3}, "Mn 3d": {"electrons_per_atom": 5.6, "centre_eV": -3.06, "lower_mark_eV": -4.2, "upper_mark_eV": -1.0}}, "states_at_the_fermi_level_per_eV_per_atom": 0.43, "mean_states_per_eV_per_atom_in_ranges_from_the_fermi_level": {"−1.5 to 0 eV": 0.79, "−0.3 to 0 eV": 0.68, "0 to 0.3 eV": 0.65, "0 to 1.5 eV": 1.14}, "shares_at_the_fermi_level_percent": {"Mn 3d": 46, "Dy 5d": 26, "the rest": 28}, "states_at_the_fermi_level_per_eV_per_atom_of_its_element": {"Dy 5d": 0.54, "Mn 3d": 0.25}}, "structure": {"cell": {"a": 12.717}, "sites": [["Dy", "24e", 0.2958, 0, 0], ["Mn", "4a", 0, 0, 0], ["Mn", "24d", 0, 0.25, 0.25], ["Mn", "32f", 0.1198, 0.1198, 0.1198], ["Mn", "32f", 0.3223, 0.3223, 0.3223]], "relaxed_in": "r²SCAN", "starting_structure": "a calculated one from the Materials Project"}, "ground_state": {"method": "r²SCAN", "program": "our DFT code", "energy_above_hull_meV_per_atom": 0, "magnetic_order_without_4f_moments": "ferrimagnetic"}, "notes_on_the_results": {"notes": ["Within 1.5 eV of the Fermi level the density of states, per eV and atom and averaged over about 0.1 eV, is highest (2.00) at the upper end of that range. Within 1.5 eV of the Fermi level it is lowest (0.43) at the Fermi level."]}, "run_times": {"this_property": ["Our DFT code, r²SCAN single point with density of states (29 atoms, 5×5×5 k-mesh, 9×9×9 k-mesh for the density of states, spin-polarised): 3.4 min on 16 vCPUs (Intel Xeon)."]}}